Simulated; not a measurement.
{"material": "A free film of tetragonal (P4₂/nmc) ZrO2 with (110) faces, 2 layers of cations thick, at its crystal's own lattice, bare", "series": ["A free film of tetragonal (P4₂/nmc) ZrO2 with (110) faces, at its crystal's own lattice, bare. What changes is the thickness.", "A free film of a compound in the phase tetragonal (P4₂/nmc) with (110) faces, 2 layers of cations thick, at its crystal's own lattice, bare. What changes is the compound.", "A free film of ZrO2 with faces that come from the fluorite cube's {100}, 2 layers of cations thick, at its crystal's own lattice, bare. What changes is the phase and its face.", "A free film of tetragonal (P4₂/nmc) ZrO2 with (110) faces, 2 layers of cations thick, bare. What changes is the strain.", "A free film of tetragonal (P4₂/nmc) ZrO2 with (110) faces, 2 layers of cations thick, at its crystal's own lattice, with both faces ended alike. What changes is the ending."], "method": "Plane-wave PAW DFT in VASP 6.6.1, with static nuclei and a 600 eV cutoff, on a neutral periodic film of Zr4O8 with 14 Å of vacuum and a dipole correction. It was cut from the crystal's r²SCAN+rVV10 structure (indexed on a cell of 3.595, 3.595 and 5.204 Å at 90.0°, 90.0° and 90.0°), with a face of 5.084 × 5.204 Å at 90.0°. Energies are on a 2×2 k-mesh that is shifted off Γ. Levels are on a 2×2 one with Γ, which can miss a band's edge, and so are HSE06's energies, as differences from r²SCAN+rVV10's. One-shot HSE06 is HSE06's energy and levels on r²SCAN+rVV10's orbitals, without self-consistency. There is no vibrational energy, substrate or electrode. The learned potential PET-MAD, with an electrostatic term of ours, relaxed 150 arrangements of a face on 1 cut between the layers of cations, with the inside held, and then 63 whole films. It also relaxed 1 start made from the forms that like films take at another thickness or strain, in a smaller cell or in a like compound. With steps from PET-MAD, r²SCAN+rVV10 relaxed 5 structures, and this is the lowest that keeps the phase. The others ended -2.83, -3.44, -4.61 and -4.62 eV from it. One that only DFT keeps may have little or no barrier against leaving its phase. No larger cell was searched, and no other phase unless this film or a like one fell into it. It was held to the symmetry that it was cut with. The other functionals' values are single points on that structure and on its crystal's. By our own marks, a film keeps its phase if at most a twentieth of its middle layers' bonds break, as few are new, and as vectors they lie within 0.3 Å of the crystal's on average, and keep 40% of the differences between their lengths. A bond that moves by over 1.2 Å counts as broken.", "known_errors": ["r²SCAN+rVV10's bare surface energies, as means over Wulff shapes, against 17 measured on oxides, nearly all by calorimetry on powders: 28% off on average (our mark is 25%), and 7 are too large in size; the changes between them are 79% off (mark 50%), and 37 of 49 go the right way. This missed our marks. The measurements disagree too: monoclinic ZrO2 has 3.45 J/m² by its heat of solution (Radha et al., 2009), and 1.93 by that of adsorbing water (Drazin and Castro, 2015).", "r²SCAN+rVV10's shifts of the outer atoms, against 18 from diffraction on TiO2, Al2O3, MgO and ZnO: 64% off on average (our mark is 40%), and 12 are too large in size; 16 of 18 have the right sign. This missed our marks.", "The crystals' ionisation energies in HSE06, one-shot or self-consistent, against 9 from photoemission on oxides and GaN: 7% off on average (our mark is 10%), and 3 are too large in size; the changes between them are 71% off (mark 50%), and 24 of 27 go the right way. This missed our marks.", "A search with twice the effort, from another seed, found a lower form, by over 0.02 J/m², in 0 of 40 bare films that keep their phase. The largest gain was 0.00 J/m², or 0% of their mean surface energy.", "The records give the forms so found, but a film with no such start may have missed as much.", "In PBEsol, Quantum ESPRESSO's energies for each area differ from VASP's by 1.1% on average, in 82 of our bare films.", "On average over the 319 of our bare ZrO2 films that had both, one-shot HSE06 differs from self-consistent HSE06 by 0.2% in the energy for each area, +0.05 eV (+0.6%) in the ionisation energy and +0.12 eV (+2.4%) in the gap."], "thickness_at_the_crystal's_density_nm": 0.51, "r²SCAN+rVV10_phase": "Of the 16 bonds that its middle has as cut, it has broken 0, and it has made 0 new. As vectors they lie 0.30 Å from the crystal's, and have 125% of the differences between their lengths. The coordination there is 4.7. So it keeps its phase, but only while its symmetry is held. Without its symmetry, the lowest film that was found lies 4.62 eV a cell (1156 meV per cation) lower in r²SCAN+rVV10, at the same lattice. Of the 16 bonds that that one's middle has as cut, it has broken 4, and it has made 0 new. As vectors they lie 0.74 Å from the crystal's, and have 0% of the differences between their lengths. The coordination there is 4.7. So it has left its phase, as it was cut.", "energies": {"about": "The film's energy over that of its crystal, for the area of its two faces, so it's their mean.", "surface_energy_J_per_m2": {"r²SCAN+rVV10": 2.923, "r²SCAN": 2.694, "PBEsol": 2.551, "LDA": 2.834, "one-shot HSE06": 2.618, "HSE06": 2.615, "spread_as_percent_of_the_main_value": 13}, "the_compound's_usual_phase": "monoclinic (P2₁/c)", "the_film's_energy_over_that_phase's_crystal_meV_per_cation": {"r²SCAN+rVV10": 2473.9, "r²SCAN": 2303.8, "PBEsol": 2184.5, "LDA": 2394.4, "one-shot HSE06": 2258.1, "HSE06": 2254.0}, "its_own_crystal's_part_of_that_meV_per_cation": {"r²SCAN+rVV10": 60.9, "r²SCAN": 79.8, "PBEsol": 78.7, "LDA": 54.7, "one-shot HSE06": 96.6, "HSE06": 95.3}}, "r²SCAN+rVV10_stress": {"about": "The film's stress beyond its crystal's, as the mean of its two faces. It's positive where a face would shrink, and x is along the cell's first axis.", "surface_stress_N_per_m": {"xx": 3.61, "yy": 0.45, "xy": 0.0}}, "levels_eV": {"the_top's_vacuum_over_the_bottom's": {"r²SCAN+rVV10": 0.0, "r²SCAN": 0.0, "PBEsol": 0.0, "LDA": 0.0, "HSE06": 0.0}, "about_the_edges": "Against the vacuum beside each face. The film's own edges are its last filled and first empty levels, wherever in the film they lie. The crystal's edges are those of the bulk, placed by the mean potential at the middle layers' cations, so they leave out surface states and confinement.", "the_film's_own_edges": {"r²SCAN+rVV10": {"top": {"ionisation_energy": 6.06, "electron_affinity": 3.54}, "bottom": {"ionisation_energy": 6.06, "electron_affinity": 3.54}, "gap": 2.52}, "one-shot HSE06": {"top": {"ionisation_energy": 6.79, "electron_affinity": 3.25}, "bottom": {"ionisation_energy": 6.79, "electron_affinity": 3.25}, "gap": 3.54}, "HSE06": {"top": {"ionisation_energy": 6.76, "electron_affinity": 3.29}, "bottom": {"ionisation_energy": 6.76, "electron_affinity": 3.29}, "gap": 3.47}}, "the_crystal's_edges": {"r²SCAN+rVV10": {"top": {"ionisation_energy": 7.48, "electron_affinity": 2.9}, "bottom": {"ionisation_energy": 7.48, "electron_affinity": 2.9}, "gap": 4.58}, "one-shot HSE06": {"top": {"ionisation_energy": 8.22, "electron_affinity": 2.43}, "bottom": {"ionisation_energy": 8.22, "electron_affinity": 2.43}, "gap": 5.79}, "HSE06": {"top": {"ionisation_energy": 8.23, "electron_affinity": 2.53}, "bottom": {"ionisation_energy": 8.23, "electron_affinity": 2.53}, "gap": 5.7}}}, "r²SCAN+rVV10_structure": {"about": "Coordinations are Hoppe's effective ones, with their weighted bond lengths. An anion's charge is Bader's, with its hydrogens'. A face's anions are those down to 1.2 Å under its outer layer of cations.", "space_group_within_0.05_A": "Pcc2", "its_cut_leaves_two_like_faces": true, "the_crystal": {"coordination": 6.7, "bond_A": 2.156, "bader_charge_e": 2.69, "anions": ["8 O on 4 cations at 2.23 Å, -1.34 e"]}, "layers_of_cations_from_the_top": {"coordination": [4.7, 4.7], "bond_A": [2.066, 2.066], "bader_charge_e": [2.56, 2.56]}, "spacings_between_them_A": [2.631], "their_changes_from_the_crystal's_percent": [3.5], "each_face's_anions_and_any_foreign_ones_inside": {"top": ["2 O on 2 cations at 2.02 Å, -1.24 e"], "bottom": ["2 O on 2 cations at 2.02 Å, -1.24 e"]}, "cell_A": [[5.084, 0.0, 0.0], [0.0, 5.204, 0.0], [0.0, 0.0, 18.6]], "fractional_positions": {"O": "0.8537 0.3066 0.6228; 0.6463 0.8066 0.6228; 0.2500 0.3271 0.5000; 0.2500 0.8271 0.5000; 0.7500 0.1944 0.5000; 0.7500 0.6944 0.5000; 0.6463 0.3066 0.3772; 0.8537 0.8066 0.3772", "Zr": "0.9512 0.9833 0.5707; 0.5488 0.4833 0.5707; 0.9512 0.4833 0.4293; 0.5488 0.9833 0.4293"}}, "run_times": ["a crystal's r²SCAN+rVV10 relaxation in VASP, with steps from PET-MAD, 10 runs (12 to 24 atoms): 274 to 1,537 s each on 16 vCPUs (AMD EPYC, Intel Xeon).", "a search of the faces with the learned potential PET-MAD, 2 runs (12 atoms): 122 to 256 s each on 16 vCPUs (AMD EPYC, Intel Xeon).", "a film's r²SCAN+rVV10 relaxation in VASP, with steps from PET-MAD, 6 runs (12 atoms): 163 to 1,588 s each on 8 vCPUs (AMD EPYC, Intel Xeon).", "relaxations with the learned potential PET-MAD (12 atoms): 27 s on 8 vCPUs (AMD EPYC).", "a film's single points in VASP, in r²SCAN+rVV10, r²SCAN, PBEsol and the LDA, with Bader's charges by critic2 (12 atoms): 269 s on 8 vCPUs (AMD EPYC).", "a film's one-shot HSE06 single point in VASP, after one in r²SCAN+rVV10 (12 atoms): 127 s on 16 vCPUs (Intel Xeon).", "a film's HSE06 single point in VASP, after one in r²SCAN+rVV10 (12 atoms): 419 s on 16 vCPUs (Intel Xeon).", "a crystal's single points in VASP, in r²SCAN+rVV10, r²SCAN, PBEsol and the LDA, with Bader's charges by critic2 (12 atoms): 221 s on 8 vCPUs (AMD EPYC).", "a crystal's one-shot HSE06 single point in VASP, after one in r²SCAN+rVV10, 3 runs (12 atoms): 158 to 197 s each on 8 vCPUs (AMD EPYC).", "a crystal's HSE06 single point in VASP, after one in r²SCAN+rVV10 (12 atoms): 736 s on 16 vCPUs (AMD EPYC).", "a crystal's single points in VASP, in r²SCAN+rVV10, r²SCAN, PBEsol and the LDA, with Bader's charges by critic2, 2 runs (12 atoms): 155 to 179 s each on 16 vCPUs (AMD EPYC).", "a crystal's HSE06 single point in VASP, after one in r²SCAN+rVV10, 2 runs (12 atoms): 952 to 1,148 s each on 32 vCPUs (AMD EPYC).", "a crystal's r²SCAN+rVV10 relaxation in VASP, with steps from PET-MAD, 2 runs (12 atoms): 330 to 446 s each on 8 vCPUs (Intel Xeon)."]}